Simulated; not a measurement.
{"formula": "Zn2(AsO4)(OH)", "space_group": "P-1", "property": "Seebeck coefficient against doping and temperature", "of": {"carriers": "electrons"}, "method": {"name": "Boltzmann equation at a constant relaxation time, on HSE06's bands with spin–orbit coupling, as our own script fitted them to its levels and r²SCAN's", "program": "The DFT code and BoltzTraP2 26.3.1", "known_error": "In our only tests with gaps over 1 eV in r²SCAN, on three oxides and TiCoSb, whose gaps reach 2.2 eV, it fell short of all 14 measured coefficients, typically by a third."}, "notes": ["BoltzTraP2 interpolated the bands from 425 k-points that symmetry leaves distinct, and misses further points near the edges by about 1 meV.", "Each mass is that of one parabolic band with as many electrons and the same conductivity or Seebeck coefficient.", "The values without an axis are for grains of all orientations side by side. In so low a symmetry the axes are the conductivity's principal ones, which are found anew at each doping and temperature.", "While one sign of carrier conducts, the coefficient depends on how the relaxation time changes with energy, and not on its length. The second set of values has scattering in proportion to the density of states, which in doped crystals missed measurements by more, nearly always falling short, and sometimes had the wrong sign.", "The highest power factor is sought among the dopings of 10¹⁷ to 10²¹ per cm³ that give the coefficient the carriers' own sign, and leave the Fermi level within 0.5 eV of the gap.", "Doping only moves the Fermi level in the static crystal's bands, which is crude at 10²¹ per cm³. Phonon drag and polarons are left out, and whether the crystal can be so doped or so heated isn't calculated.", "The remaining notes are on the crystal's structure and ground state.", "The gap in r²SCAN is typically 20 to 30% too narrow, by our tests."], "caution": "Some of these results are doubtful; see the notes after them.", "structure": {"cell": {"a": 5.623, "b": 5.815, "c": 6.728, "alpha": 76.57, "beta": 75.97, "gamma": 87.93}, "sites": [["Zn", "2i", 0.0217, 0.2339, 0.3127], ["Zn", "2i", 0.3929, 0.7499, 0.9996], ["H", "2i", 0.4261, 0.4046, 0.3121], ["As", "2i", 0.1687, 0.2539, 0.7748], ["O", "2i", 0.045, 0.7523, 0.996], ["O", "2i", 0.0553, 0.1115, 0.6242], ["O", "2i", 0.2384, 0.5349, 0.6414], ["O", "2i", 0.3526, 0.3906, 0.1983], ["O", "2i", 0.4231, 0.1171, 0.8332]], "relaxed_in": "r²SCAN", "starting_structure": "a measured one from the Crystallography Open Database"}, "values": {"net_doping_per_cm3": [1e+18, 1e+19, 1e+20, 1e+21], "seebeck_coefficient_microvolt_per_K": {"300 K": [-366, -179, -52, null], "600 K": [-456, -262, -98, null], "900 K": [-509, -313, -136, null]}, "seebeck_coefficient_with_scattering_by_density_of_states_microvolt_per_K": {"300 K": [-317, -139, -32, null], "600 K": [-407, -216, -65, null], "900 K": [-459, -264, -96, null]}, "seebeck_coefficient_by_axis_microvolt_per_K": {"best conducting": {"300 K": [-366, -179, -52, null], "600 K": [-456, -262, -98, null], "900 K": [-509, -313, -136, null]}, "second": {"300 K": [-366, -179, -52, null], "600 K": [-456, -262, -98, null], "900 K": [-509, -313, -136, null]}, "third": {"300 K": [-366, -179, -52, null], "600 K": [-455, -261, -98, null], "900 K": [-509, -313, -136, null]}}, "conductivity_over_relaxation_time_1e18_per_ohm_m_s": {"300 K": [0.075, 0.75, 7.1, null], "600 K": [0.073, 0.73, 7.0, null], "900 K": [0.071, 0.71, 6.9, null]}, "conductivity_over_relaxation_time_by_axis_1e18_per_ohm_m_s": {"best conducting": {"300 K": [0.078, 0.78, 7.4, null], "600 K": [0.076, 0.76, 7.3, null], "900 K": [0.074, 0.74, 7.1, null]}, "second": {"300 K": [0.077, 0.76, 7.3, null], "600 K": [0.075, 0.75, 7.2, null], "900 K": [0.073, 0.73, 7.1, null]}, "third": {"300 K": [0.07, 0.7, 6.6, null], "600 K": [0.068, 0.68, 6.5, null], "900 K": [0.066, 0.66, 6.4, null]}}, "fermi_level_above_the_conduction_band_bottom_eV": {"300 K": [-0.04, 0.03, 0.2, null], "600 K": [-0.14, -0.01, 0.19, null], "900 K": [-0.26, -0.08, 0.17, null]}, "conductivity_mass_in_electron_masses": {"300 K": [0.38, 0.38, 0.4, null], "600 K": [0.38, 0.39, 0.4, null], "900 K": [0.39, 0.4, 0.41, null]}, "seebeck_mass_in_electron_masses": {"300 K": [0.37, 0.37, 0.38, null], "600 K": [0.37, 0.37, 0.38, null], "900 K": [0.38, 0.38, 0.38, null]}, "highest_power_factor_over_relaxation_time_1e10_W_per_m_K2_s": {"300 K": 2.5, "600 K": 7.0, "900 K": 13}, "doping_at_that_power_factor_per_cm3": {"300 K": 2e+19, "600 K": 6e+19, "900 K": 1e+20}, "seebeck_coefficient_at_that_power_factor_microvolt_per_K": {"300 K": -131, "600 K": -132, "900 K": -136}, "gap_of_these_bands_eV": 4.51}, "ground_state": {"method": "r²SCAN", "program": "dft", "energy_above_hull_meV_per_atom": 0, "magnetic_order": "none"}, "notes_on_the_results": {"notes": ["The bands are r²SCAN's, corrected by a fit to HSE06's own levels at 40 k-points. Near the edges the fit misses a point that is left out of it by about 5 meV, on average.", "The bands have a gap of 4.51 eV, against a gap of 3.14 eV in r²SCAN with spin–orbit coupling.", "Within 0.3 eV of their bottom, the conduction bands have minima at Γ (one valley).", "A null Seebeck coefficient at one doping is where the Fermi level would lie over 0.5 eV beyond the gap, which wasn't calculated."]}, "run_times": {"this_property": ["r²SCAN+SOC single point with band energies, 7 runs (18 atoms, 48 k-points): from 14 s (bands at 10 k-points) to 43 s (bands at 98 k-points) on 16 vCPUs (AMD EPYC), summing to 3.4 min.", "Gaussian-process model of a hybrid's correction to the bands, 3 runs: 3 to 5 s each on 4 vCPUs (Intel Xeon), summing to 12 s.", "HSE06+SOC single point with band energies, 2 runs (18 atoms, 18 k-points, light settings): 84 s (bands at 12 k-points) and 2.1 min (bands at 18 k-points) on 16 vCPUs (AMD EPYC).", "BoltzTraP2, band interpolation and Boltzmann transport (18 atoms, 11 bands, 425 irreducible k-points): 10 s on 4 vCPUs (Intel Xeon).", "BoltzTraP2, band interpolation and search for valleys (18 atoms, 11 bands, 425 irreducible k-points): 5 s on 4 vCPUs (Intel Xeon).", "Together these used 1.9 vCPU-hours."]}}